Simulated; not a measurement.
{"formula": "CrPdAl2", "space_group": "P4/mmm", "property": "plasma frequency and Fermi velocity", "method": {"name": "r²SCAN", "program": "The DFT code and BoltzTraP2 26.3.1", "known_error": "In our tests on 28 metals, its plasma frequencies missed the measured ones by 13% in the median and were mostly too high, most of all in the magnets Fe and FeSn, at 1.7 and 2.6 times the measured."}, "notes": ["BoltzTraP2 interpolated the bands from 180 irreducible k-points. The sums over the Fermi surface are at 300 K, without spin–orbit coupling. The plasma frequency is Drude's, unscreened. All electrons are taken to have one mean free path λ, which isn't calculated. Correlations that make electrons heavier are left out.", "These are the figures of the magnetic order that is given, and can change much with that order.", "The remaining notes are on the crystal's structure and ground state.", "r²SCAN puts the magnetic metals Cr, Fe and Co too low in energy beside many of their compounds, so one that has been made can seem unstable, most of all where that element is among its competing phases.", "r²SCAN can give a metal moments that are too large, or that the real one lacks, and can choose the wrong order."], "structure": {"cell": {"a": 4.372, "c": 3.004}, "sites": [["Cr", "1a", 0, 0, 0], ["Pd", "1c", 0.5, 0.5, 0], ["Al", "2e", 0, 0.5, 0.5]], "relaxed_in": "r²SCAN", "starting_structure": "a calculated one from the Alexandria database"}, "values": {"plasma_frequency_eV": 3.56, "rms_fermi_velocity_1e5_m_per_s": 4.86, "resistivity_times_mean_free_path_1e-16_ohm_m2": 20.3, "lowest_plasma_frequency_eV": 3.39, "highest_plasma_frequency_eV": 3.64, "resistivity_times_mean_free_path_along_best_axis_1e-16_ohm_m2": 19.8, "resistivity_times_mean_free_path_along_worst_axis_1e-16_ohm_m2": 21.4}, "ground_state": {"method": "r²SCAN", "program": "dft", "energy_above_hull_meV_per_atom": 77, "magnetic_order": "antiferromagnetic"}, "notes_on_the_results": {"notes": ["The plasma frequency is 3.64 eV in the ab plane and 3.39 along c, with a root mean square of 3.56. On their own k-mesh, these sums have 0.29 states per eV and atom at the Fermi level.", "The resistivity times λ is 19.8 × 10⁻¹⁶ Ω m² in the ab plane and 21.4 along c, with a harmonic mean of 20.3."]}, "run_times": {"this_property": ["r²SCAN single point with band energies, 3 runs (8 atoms, 768 k-points, spin-polarised): from 6 s (bands at 75 k-points) to 12 s (bands at 320 k-points) on 16 vCPUs (AMD EPYC), summing to 25 s.", "BoltzTraP2, band interpolation and Boltzmann transport, 2 runs (8 atoms, 6 bands): 7 s (75 irreducible k-points) and 7 s (180 irreducible k-points) on 4 vCPUs (AMD EPYC).", "Together these used 7.6 vCPU-minutes."]}}